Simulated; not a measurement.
{"formula": "OsSb2", "space_group": "Pnnm", "property": "the band gap in LAK, TASK, mTASK or HLE17, semilocal stand-ins for a hybrid", "method": {"name": "a meta-GGA made for gaps, starting from the crystal as relaxed in r²SCAN", "program": "VASP 6.6.1", "settings": {"functional": "HLE17"}, "run_in": "HLE17", "in_general": "Each meta-GGA is self-consistent on the ground state's structure and magnetic order, without spin–orbit coupling. In our tests against measured gaps, mean errors for s–p semiconductors and wide-gap insulators were: TASK +0.1 and −0.5 eV, mTASK +0.4 and +0.5, LAK −0.2 and −2.4, HLE17 −0.3 and −1.7, and r²SCAN −0.6 and −2.5. All were low for oxides with empty d shells, and TASK averaged −0.7 in oxides and fluorides. VASP gives the levels, and our own scripts find the band edges. Any check in GPAW calls Libxc through a wrapper of our own for LAK and HLE17, and makes some of its PAW files afresh.", "caveats": ["HLE17's authors scaled its exchange and correlation empirically, partly to match semiconductors' measured band gaps, and this crystal may have been among those used."]}, "structure": {"cell": {"a": 5.967, "b": 6.723, "c": 3.243}, "sites": [["Os", "2a", 0, 0, 0], ["Sb", "4g", 0.1819, 0.3589, 0]], "relaxed_in": "r²SCAN", "starting_structure": "a measured one from the Crystallography Open Database"}, "values": {"band_gap_in_HLE17_in_eV": 0.37, "excess_of_the_least_direct_gap_over_the_band_gap_in_HLE17_in_eV": 0.39}, "notes_on_the_results": {"notes": ["Band gap in HLE17, by VASP, on the structure that r²SCAN gave: 0.37 eV, indirect, from the zone-boundary point k = (0.5, 0.5, 0.5) to a point near k = (0, 0, 0.27). The least direct gap is 0.76 eV, at a point near k = (0, 0.28, 0.25). Here k is in the reciprocal axes of the conventional cell.", "Band gap in r²SCAN itself, by our DFT code in the ground state: 0.50 eV, indirect, from the zone-boundary point k = (0.5, 0.5, 0.5) to a point near k = (0, 0, 0.25)."]}, "run_times": {"this_calculation": ["VASP, HLE17 ground state and band-edge search (6 atoms, 144 k-points): 2.4 min on 16 vCPUs (AMD EPYC)."]}}